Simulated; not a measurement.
{"step": "O–H → bare O + H on a nearby anion", "site": "a dangling bond on O, backed by two Al", "place": "1.3 Å into the amorphous Al₂O₃ from interface 1, monolayer WSe₂ under amorphous Al₂O₃", "stack": "amorphous Al₂O₃ on monolayer WSe₂", "series": ["the step X–H → bare X + H on a nearby anion (X is the site's own atom), at the dangling bonds in a stack of amorphous Al₂O₃ on monolayer WSe₂"], "model": "The clean cell has 220 atoms and is 13.2 × 11.4 Å in the plane. It repeats 6 Å of monolayer WSe₂ and 13 Å of amorphous Al₂O₃, with no vacuum. The periodic stack alternates unstrained monolayer WSe₂ with amorphous Al₂O₃, whose outermost O atoms are 11 Å apart, across van der Waals gaps. The oxide's faces have 2.7 H atoms per nm², in six hydroxyl groups and one water molecule that is bound to Al. The oxide was melted and quenched alone, between flat walls, on the learned potential NEP89, and then annealed on the learned potential PET-MAD, while a restraint kept the film from polarising along the normal. This one was chosen from 8 that r²SCAN+rVV10 relaxed, by their energies, gaps, built-in fields and odd coordinations. r²SCAN+rVV10 aged it by keeping whichever of 126 local disturbances lowered it, and relaxed its atoms and its period. It is one model of many possible local structures.", "method": "Plane-wave PAW DFT in our DFT code, with waves that fade out about a cutoff of 510 eV and end at 561, the one k-point (¼, ¼, ¼) and 0.01 eV of Gaussian smearing. A model of springs sketched routes for this step, with its possible partners and the sides from which they meet. A learned potential followed those, and proposed 4 routes. The meta-GGA r²SCAN took a single point at each one's top, and relaxed the ends of the lowest 2, with all atoms free in a fixed lattice. It ran a climbing-image nudged elastic band of five inner images on 1 of them. The screened hybrid HSE06 then relaxed that route's ends and band again. The values in the double range-separated hybrid HISS are single points on HSE06's structures. The values in the GGA RPBE are single points on r²SCAN's structures. In this stack r²SCAN has rVV10 and HSE06 has D3(BJ), and the others have no dispersion. The periodic images of each stage's fitted dipole are removed by this study's own model of layered dielectrics. In the model that corrects for periodic images, the sheet has its bulk crystal's permittivities over one layer's spacing, and a further 0.6 Å of vacuum, with smoothed edges, parts it from the insulator on each side. That width was fitted to the far atoms' potentials in 58 charged states of such stacks with glasses, and in five with h-BN. Every functional's start, top and end were solved with a search for lower electronic states. This is one step at one site of one model, and another mechanism can be lower. The energies have no vibrations, tunnelling or temperature.", "known_errors": "Against 10 measured activation energies of H₂'s reaction with dangling bonds and of the H's loss, with zero-point terms, HSE06 was 0.35 eV off on average (16% of their size). That missed our marks, but beat predicting no change between like cases. The others' mean misses were: HISS 0.36 eV (17%), r²SCAN 0.39 eV (18%). At the Si and Ge of a channel, its barriers counted from H₂ in the gas were on average 0.33 eV too low (21%), and its energies to free an H atom 0.48 eV too high (18%). Some of the measured barriers count from H₂ dissolved in the oxide, which could move that first error by 0.1 eV (6%) either way. Those are all in Si, SiGe, SiC or SiO₂, and no other material's, passivant's or step's energy was checked. In 162 cases drawn at random, a wider search from another seed found a top over 0.1 eV lower in r²SCAN for 11, by up to 1.05 eV (65% of its barrier). In 124 cases, VASP's r²SCAN barrier on the same structures differed by 0.01 eV on average (0.9%).", "notes": ["In HSE06 and r²SCAN an atom over 5 Å away moves by over 0.4 Å between the ends, so the energies may include a change in the stack itself."], "conventions": "The reaction energy is the end's less the start's. Each is this route's own local minimum, with the reactants or the products side by side, and their lowest form can lie well under it. Atoms keep their numbers in the clean stack, but for added ones and the site's own H, which follow those, and z runs across the layers. Each near atom is given in one periodic image, so a bond may cross the cell's edge. An IAO charge is an atom's charge in our DFT code's intrinsic atomic orbitals.", "bonds_in_HSE06": {"broken": ["O115–H221"], "formed": ["Al98–O114", "O180–H221"]}, "barrier_eV": {"HSE06": 0.58, "HISS": 0.61, "r²SCAN": 0.57, "RPBE": 0.57}, "reverse_barrier_eV": {"HSE06": 0.5, "HISS": 0.51, "r²SCAN": 0.49, "RPBE": 0.45}, "reaction_energy_eV": {"HSE06": 0.08, "HISS": 0.1, "r²SCAN": 0.08, "RPBE": 0.12}, "agreement_of_the_functionals": {"spread_of_the_barrier": "0.04 eV, or 7% of HSE06's barrier", "all_give_the_reaction_energy_one_sign": true}, "paths": {"HSE06": {"distance_along_it_angstrom": [0.0, 0.81, 1.86, 2.8, 3.72, 4.74, 5.6], "uncorrected_energy_eV": [0.0, 0.13, 0.58, 0.17, 0.11, 0.09, 0.08], "lengths_angstrom": {"Al98–O114": [2.62, 2.88, 3.06, 2.5, 2.05, 2.01, 2.01], "O115–H221": [0.97, 0.98, 1.26, 2.14, 2.58, 2.64, 2.65], "O180–H221": [2.49, 2.12, 1.24, 0.98, 0.97, 0.97, 0.97]}}, "r²SCAN": {"distance_along_it_angstrom": [0.0, 0.58, 2.0, 2.74, 3.54, 4.19, 5.08], "uncorrected_energy_eV": [0.0, 0.03, 0.57, 0.21, 0.12, 0.1, 0.08], "lengths_angstrom": {"Al98–O114": [2.63, 2.77, 3.02, 2.61, 2.12, 2.06, 2.01], "O115–H221": [0.97, 0.98, 1.27, 2.01, 2.46, 2.57, 2.63], "O180–H221": [2.48, 2.3, 1.25, 0.99, 0.97, 0.97, 0.97]}}}, "hydrogen's_vibrations_in_r²SCAN": {"moving_atoms_with_all_others_held": ["H221"], "harmonic_modes_per_cm": {"start": [561, 1016, 3529], "top": ["1075i", 1203, 1564], "end": [526, 1033, 3561]}, "zero_point_energy_to_add_eV": {"barrier": {"H": -0.145, "D": -0.103}, "reverse_barrier": {"H": -0.146, "D": -0.103}, "reaction_energy": {"H": 0.001, "D": 0.001}}}, "rates": {"about": "Estimates as (kT/h) exp(−barrier/kT), with any zero-point term above, and with no entropy or tunnelling. They are for atoms that already lie as at that end, so the supply of a reactant isn't in them. A barrier under 0.15 eV has none, nor has a path with no top between its ends, or an end that is held or that lies over a dip. The isotope ratio is from the harmonic partition functions of the modes above. An error of 0.1 eV is a factor of 18 at 125 °C, and of 6 at 400 °C.", "forward at 125 °C": {"log10_per_second": {"HSE06": 7.4, "HISS": 7.0, "r²SCAN": 7.5, "RPBE": 7.5}, "spread_in_decades": 0.5, "rate_over_that_with_D_for_every_moving_H": 3.9}, "forward at 400 °C": {"log10_per_second": {"HSE06": 9.9, "HISS": 9.7, "r²SCAN": 10.0, "RPBE": 10.0}, "spread_in_decades": 0.3, "rate_over_that_with_D_for_every_moving_H": 2.5}, "reverse at 125 °C": {"log10_per_second": {"HSE06": 8.4, "HISS": 8.3, "r²SCAN": 8.6, "RPBE": 9.1}, "spread_in_decades": 0.8, "rate_over_that_with_D_for_every_moving_H": 4.0}, "reverse at 400 °C": {"log10_per_second": {"HSE06": 10.5, "HISS": 10.4, "r²SCAN": 10.6, "RPBE": 10.9}, "spread_in_decades": 0.5, "rate_over_that_with_D_for_every_moving_H": 2.5}}, "electrons_in_HSE06": {"gap of monolayer WSe₂, eV": 1.75, "start": {"iao_charges": {"H221": 0.41, "O115": -0.78, "O180": -0.97}, "localised orbitals over the valence edge of monolayer WSe₂": [{"eV": -2.38, "spin": "both", "filling": 1.0, "largest_shares": {"O180": 0.36}}]}, "top": {"iao_charges": {"H221": 0.38, "O115": -0.87, "O180": -0.86}}, "end": {"iao_charges": {"H221": 0.41, "O115": -0.96, "O180": -0.78}}}, "ends_in_HSE06": {"start": [{"atom": "H221", "bonds_angstrom": {"O115": 0.968}}, {"atom": "O115", "bonds_angstrom": {"H221": 0.968, "Al85": 1.836, "Al92": 1.96}, "bond_angles_degrees": [105.5, 115.2, 124.3]}, {"atom": "O180", "bonds_angstrom": {"Al108": 1.689, "Al73": 1.719}, "bond_angles_degrees": [117.2]}], "end": [{"atom": "H221", "bonds_angstrom": {"O180": 0.965}}, {"atom": "O115", "bonds_angstrom": {"Al85": 1.713, "Al92": 1.768}, "bond_angles_degrees": [131.4]}, {"atom": "O180", "bonds_angstrom": {"H221": 0.965, "Al108": 1.787, "Al73": 1.842}, "bond_angles_degrees": [109.8, 113.0, 117.2]}]}, "near_atoms_in_HSE06_angstrom": {"start": {"H221": [0.35, 0.92, -0.35], "O180": [-0.23, -1.48, 0.05], "O115": [-0.13, 1.75, -0.29], "Al85": [-1.78, 1.33, 0.39], "Al108": [-1.73, -1.3, 0.79], "O137": [-1.17, 0.41, 1.73], "Al73": [0.85, -2.64, 0.72], "H216": [2.46, -1.35, -0.66], "Al92": [0.95, 3.29, 0.28], "O136": [-2.87, -0.1, 0.01], "O157": [2.36, -2.16, -0.15], "O170": [2.68, 0.61, 1.79], "Se36": [0.16, -0.94, -3.19], "O167": [0.5, -2.59, 2.56], "O208": [1.28, 2.88, 2.01], "O116": [2.62, 2.69, -0.33], "O183": [-2.18, -1.7, 2.54], "O201": [-2.7, -2.87, 0.43], "O114": [-0.47, 4.28, 0.22], "Se39": [-1.49, 1.89, -3.23], "O203": [-2.86, 2.71, 0.51], "O128": [-0.02, -4.21, 0.22], "Al69": [-2.04, 4.25, 0.88], "Al98": [1.17, -5.26, 1.01]}, "top, those over 0.1 Å from the start": {"H221": [0.0, 0.0, 0.0], "O180": [-0.21, -1.21, 0.2], "O115": [-0.15, 1.24, -0.18], "Al108": [-1.82, -1.26, 0.89], "O137": [-1.46, 0.43, 1.84], "Al73": [0.86, -2.53, 0.77], "Al92": [0.75, 2.75, 0.27], "O157": [2.33, -2.06, -0.14], "O116": [2.5, 2.74, -0.28], "O183": [-2.27, -1.79, 2.58], "O114": [-0.49, 3.92, 0.11], "O128": [0.0, -4.08, 0.21], "Al98": [1.28, -5.15, 0.92]}, "end, those over 0.1 Å from the start": {"H221": [0.29, -0.57, -0.05], "O115": [-0.18, 2.03, -0.3], "Al85": [-1.66, 1.47, 0.36], "Al108": [-1.74, -1.17, 0.84], "Al73": [0.95, -2.71, 0.77], "O136": [-2.81, 0.02, 0.0], "Se36": [0.02, -1.16, -3.18], "O201": [-2.62, -2.74, 0.42], "O114": [-0.31, 4.64, 0.4], "Se39": [-1.63, 1.66, -3.19], "O203": [-2.8, 2.82, 0.55], "O128": [-0.05, -4.1, 0.19], "Al69": [-1.94, 4.35, 0.9], "Al98": [1.01, -5.37, 0.93]}}, "run_times": ["r²SCAN relaxation in our DFT code (220 atoms): 133 s on 16 vCPUs (AMD EPYC).", "r²SCAN single point with a search for lower states in our DFT code (220 atoms): 331 s on 16 vCPUs (AMD EPYC).", "sketches of the reaction's routes from a model of springs: 5 s on 2 vCPUs (AMD EPYC).", "searches for saddles and their ends with a learned potential, and not DFT (220 atoms): 16 s on one shared H100.", "r²SCAN single point in our DFT code, 4 runs (220 atoms): 39 to 103 s each on 16 vCPUs (AMD EPYC, Intel Xeon, Intel Xeon 6975P-C).", "r²SCAN relaxation of a reaction's end in our DFT code, 4 runs (220 atoms): 110 to 345 s each on 16 vCPUs (AMD EPYC, AMD EPYC 9755, Intel Xeon 6975P-C).", "r²SCAN elastic band in our DFT code (220 atoms): 636 s on 16 vCPUs (AMD EPYC).", "r²SCAN single point with a search for lower states in our DFT code, 3 runs (220 atoms): 19 s each on one H100.", "HSE06 relaxation in our DFT code (220 atoms): 34 s on one H200.", "HSE06 single point with a search for lower states in our DFT code (220 atoms): 45 s on one H200.", "HSE06 relaxation of a reaction's end in our DFT code, 2 runs (220 atoms): 18 to 20 s each on one H100.", "HSE06 elastic band in our DFT code (220 atoms): 82 s on one H100.", "HSE06 single point with a search for lower states in our DFT code, 3 runs (220 atoms): 40 s each on one H100.", "HISS single point with a search for lower states in our DFT code, 4 runs (220 atoms): 61 to 72 s each on one H100.", "RPBE single point with a search for lower states in our DFT code, 3 runs (220 atoms): 10 s each on one H100.", "RPBE single point with a search for lower states in our DFT code (220 atoms): 121 s on 16 vCPUs (AMD EPYC).", "r²SCAN displacements of hydrogen in our DFT code, 3 runs (220 atoms): 203 to 248 s each on 16 vCPUs (AMD EPYC 9755, Intel Xeon 6975P-C)."]}